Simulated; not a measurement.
{"formula": "Cr3NiRh4", "space_group": "I4/mmm", "property": "plasma frequency and Fermi velocity", "method": {"name": "r²SCAN", "program": "The DFT code and BoltzTraP2 26.3.1", "known_error": "In our tests on 28 metals, its plasma frequencies missed the measured ones by 13% in the median and were mostly too high, most of all in the magnets Fe and FeSn, at 1.7 and 2.6 times the measured."}, "notes": ["BoltzTraP2 interpolated the bands from 11655 irreducible k-points. The sums over the Fermi surface are at 300 K, without spin–orbit coupling. The plasma frequency is Drude's, unscreened. All electrons are taken to have one mean free path λ, which isn't calculated. Correlations that make electrons heavier are left out.", "These are the figures of the magnetic order that is given, and can change much with that order.", "The remaining notes are on the crystal's structure and ground state.", "r²SCAN puts the magnetic metals Cr, Fe and Co too low in energy beside many of their compounds, so one that has been made can seem unstable, most of all where that element is among its competing phases.", "r²SCAN can give a metal moments that are too large, or that the real one lacks, and can choose the wrong order.", "r²SCAN's large moments on Cr made several metals' volumes over 5% too large in our tests."], "structure": {"cell": {"a": 3.8, "c": 14.576}, "sites": [["Cr", "2a", 0, 0, 0], ["Cr", "4e", 0, 0, 0.2506], ["Ni", "2b", 0, 0, 0.5], ["Rh", "8g", 0, 0.5, 0.1227]], "relaxed_in": "r²SCAN", "starting_structure": "a calculated one from the Alexandria database"}, "values": {"plasma_frequency_eV": 3.89, "rms_fermi_velocity_1e5_m_per_s": 2.63, "resistivity_times_mean_free_path_1e-16_ohm_m2": 9.49, "lowest_plasma_frequency_eV": 2.25, "highest_plasma_frequency_eV": 4.49, "resistivity_times_mean_free_path_along_best_axis_1e-16_ohm_m2": 7.19, "resistivity_times_mean_free_path_along_worst_axis_1e-16_ohm_m2": 26.3}, "ground_state": {"method": "r²SCAN", "program": "dft", "energy_above_hull_meV_per_atom": 28, "magnetic_order": "antiferromagnetic"}, "notes_on_the_results": {"notes": ["The plasma frequency is 4.49 eV in the ab plane and 2.25 along c, with a root mean square of 3.89. On their own k-mesh, these sums have 1.10 states per eV and atom at the Fermi level.", "The resistivity times λ is 7.19 × 10⁻¹⁶ Ω m² in the ab plane and 26.3 along c, with a harmonic mean of 9.49."]}, "run_times": {"this_property": ["r²SCAN single point with band energies, 75 runs (16 atoms, 486 k-points, spin-polarised): from 24 s (bands at 56 k-points) to 2.4 min (bands at 315 k-points) on 16 vCPUs, summing to 99 min.", "BoltzTraP2, band interpolation and Boltzmann transport, 5 runs (16 atoms): from 5 s (40 bands, 56 irreducible k-points) to 32 s (40 bands, 1,620 irreducible k-points) on 4 vCPUs (AMD EPYC), summing to 58 s.", "BoltzTraP2, band interpolation and Boltzmann transport, 2 runs (16 atoms, 40 bands): 2.1 min (4,407 irreducible k-points) and 11 min (11,655 irreducible k-points) on 32 vCPUs (AMD EPYC).", "Together these used 34 vCPU-hours."]}}